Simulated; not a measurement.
{"material": "amorphous Nb₀.₉Sm₀.₁O₁.₇₅N₀.₄₄ on monolayer WSe₂", "family": "amorphous insulators on monolayer channels", "design": {"channel": "WSe2", "host": "Nb", "guest": "Sm", "share": 0.1, "nitrogen": 0.2}, "what": "one periodic stack of amorphous Nb₀.₉Sm₀.₁O₁.₇₅N₀.₄₄ and monolayer WSe₂, with two interfaces", "formula": "Nb34Sm4W12H8N18O68Se24", "method": "A stack is periodic, with one perfect trigonal prismatic sheet of 12 formula units between the two faces of a film of the insulator. The film was melted and quenched alone by the learned potential PET-MAD, with every mass set to 25 u, and four hydrogens on each face, which extra anions balance (two H₂O in an oxide). Restraints kept it within 21 Å, the anions apart, and each hydrogen on an anion near its face. That potential, with D3's dispersion, laid the sheet on the film and set the stack's height. Then r²SCAN+rVV10 relaxed its atoms for up to about eight steps at Γ, and r²SCAN at one other k-point lined up the sheet and the film's middle by the potentials at their atoms. The insulator's edges are medians over 5 cells of the glass alone, which PET-MAD quenched and r²SCAN relaxed. They are from PBE0 with 1/ε∞ of exact exchange, in one snapshot of PET-MAD's zero-point and 300 K vibrations. The sheet is cut from the 2H crystal, as r²SCAN+rVV10 relaxes that. Its edges are the free sheet's in HSE06, each moved as spin–orbit coupling moves r²SCAN's. The code is our DFT code, but for the crystal, the spin–orbit shifts and the glass's ε∞, which are VASP's.", "check_against_measurements": {"summary": "This method failed its check, against 20 barriers for holes by photoemission on MoS₂ and WS₂ of one or more layers. A change of insulator was 1.31 eV off (root mean square), where 0.5 was allowed and predicting no change gives 1.28. The values were 1.0 eV off, and the worst, one each of TiO₂ and ZnO, 2.5 eV. Three changes of channel on silica were 0.95 eV off, against 0.57. Six conduction edges by internal photoemission were from 0.4 eV too low to 1.4 eV too high. These figures are from before hydrogen was tethered to the anions in the melt. The channel's gap, which the barrier for electrons subtracts, is unchecked, as are the density, the permittivity and the bonds.", "properties": {}}, "known_limit": "Where our DFT code holds a lanthanide's 4f shell in the core, it uses pslibrary's PAW files with an added f projector. That projector was set by agreement with VASP, so a repeat in VASP isn't wholly independent.", "caveats": ["The barriers rest on the dipoles of the film's faces, which the potential and the assumed amount of hydrogen set, and the standard errors leave that out. The potential feels no long-range field, and nothing keeps a film unpolarised. So a stack's barriers are for the film's middle, between faces whose own can differ by 2 eV. An insulator that is grown on a sheet may meet it quite differently, and its screening of the sheet's gap isn't included.", "A stack has a gap if r²SCAN gives it over 0.3 eV at its one k-point. The others are averaged in, and the mean is unsound if they are the majority.", "The learned potential treated Sm as Y. DFT has Sm with its 4f shell in the core, so the edges leave out any 4f levels.", "By our own rule, a cell is partly crystallised if its cations' strongest Bragg peak is over half a perfect crystal's. Glassy ones have 0.15 to 0.4 of it, and some lie between.", "The hybrid's gaps of these glasses can miss those of real films by about 2 eV either way. Silica's is 9.9 eV against a measured 8.9 (Afanas'ev and Stesmans, 2000).", "The quick quench leaves defects in some films, such as molecules of water, or silicon with under four anions."], "this_stack": {"electron_barrier_ev": -1.049, "hole_barrier_ev": 3.214, "r2scan_gap_at_one_k_point_ev": 0.752}, "mean_of_all_stacks": {"electron_barrier_ev": -0.535, "hole_barrier_ev": 2.703, "percent_with_a_gap": 93.75}, "partly_crystallised": false, "strongest_bragg_peak_of_the_cations": 0.275, "closest_pair_across_without_hydrogen": {"atoms": "Se–O", "angstrom": 2.93}, "hydrogens_on_no_anion": 0, "oxygens_with_two_or_more_hydrogens": 0, "quench_ps": 14.4, "structure_from_learned_potential": {"lattice_angstrom": [[11.424, 0.0, 0.0], [-5.712, 9.894, 0.0], [0.0, 0.0, 25.815]], "sites_fractional": [["W", 0.1549, 0.6624, 0.0661], ["Se", 0.8214, 0.3298, 0.0034], ["Se", 0.8217, 0.3296, 0.1303], ["W", 0.3207, 0.9949, 0.0667], ["Se", 0.9878, 0.6622, 0.0019], ["Se", 0.9889, 0.6629, 0.1311], ["W", 0.1547, 0.1619, 0.067], ["Se", 0.8217, 0.8288, 0.0019], ["Se", 0.8213, 0.8285, 0.1309], ["W", 0.3214, 0.4955, 0.0664], ["Se", 0.9888, 0.1615, 0.0027], ["Se", 0.9872, 0.1616, 0.1312], ["W", 0.4873, 0.8279, 0.0655], ["Se", 0.1544, 0.4946, 0.0019], ["Se", 0.1549, 0.496, 0.1308], ["W", 0.4875, 0.329, 0.0672], ["Se", 0.155, 0.9958, 0.0022], ["Se", 0.1545, 0.995, 0.1313], ["W", 0.6546, 0.6622, 0.0665], ["Se", 0.3213, 0.3283, 0.0025], ["Se", 0.3211, 0.3293, 0.1314], ["W", 0.8212, 0.9947, 0.0664], ["Se", 0.4882, 0.6613, 0.0014], ["Se", 0.4878, 0.6625, 0.1307], ["W", 0.6542, 0.1612, 0.0666], ["Se", 0.3209, 0.8293, 0.0014], ["Se", 0.3217, 0.8283, 0.1306], ["W", 0.8216, 0.4973, 0.0669], ["Se", 0.4881, 0.1623, 0.0029], ["Se", 0.4881, 0.1616, 0.1312], ["W", 0.9881, 0.8287, 0.0665], ["Se", 0.6542, 0.4952, 0.0028], ["Se", 0.6547, 0.4962, 0.1315], ["W", 0.9889, 0.3286, 0.0666], ["Se", 0.6556, 0.9964, 0.0016], ["Se", 0.6526, 0.9928, 0.1298], ["Sm", 0.7512, 0.1394, 0.4129], ["Sm", 0.7758, 0.344, 0.7365], ["Nb", 0.2234, 0.0074, 0.6626], ["Nb", 0.5787, 0.5322, 0.7169], ["O", 0.5599, 0.9402, 0.442], ["N", 0.3285, 0.4123, 0.4083], ["N", 0.1475, 0.5225, 0.8546], ["N", 0.8783, 0.3067, 0.4799], ["Nb", 0.5623, 0.5713, 0.5566], ["Nb", 0.0344, 0.583, 0.8024], ["Nb", 0.6711, 0.376, 0.6238], ["O", 0.9136, 0.8022, 0.4506], ["O", 0.9689, 0.9448, 0.7604], ["Nb", 0.8153, 0.8787, 0.7134], ["O", 0.5688, 0.3373, 0.3197], ["O", 0.436, 0.6802, 0.4682], ["O", 0.9689, 0.3461, 0.6287], ["Sm", 0.539, 0.8787, 0.5284], ["Nb", 0.6139, 0.9597, 0.7474], ["N", 0.2584, 0.945, 0.5918], ["N", 0.4519, 0.7556, 0.3586], ["O", 0.6891, 0.4577, 0.8802], ["O", 0.2737, 0.0056, 0.8285], ["Nb", 0.086, 0.1446, 0.5238], ["O", 0.5624, 0.2825, 0.5569], ["N", 0.1981, 0.7342, 0.7832], ["O", 0.8108, 0.3746, 0.5632], ["O", 0.2804, 0.1009, 0.4873], ["O", 0.1817, 0.2956, 0.8651], ["O", 0.7404, 0.1337, 0.7289], ["O", 0.4111, 0.4641, 0.5176], ["O", 0.6535, 0.1839, 0.8976], ["O", 0.2182, 0.1788, 0.7784], ["O", 0.5091, 0.9655, 0.8037], ["O", 0.9266, 0.0641, 0.6845], ["Nb", 0.1148, 0.4654, 0.6697], ["O", 0.9003, 0.5647, 0.4479], ["Nb", 0.7456, 0.3619, 0.3212], ["O", 0.1842, 0.5697, 0.4333], ["O", 0.5861, 0.4695, 0.4119], ["O", 0.9762, 0.1845, 0.2922], ["O", 0.039, 0.7195, 0.5768], ["O", 0.283, 0.2756, 0.3102], ["O", 0.8058, 0.3911, 0.2582], ["Nb", 0.7785, 0.0752, 0.2936], ["O", 0.1316, 0.338, 0.5006], ["O", 0.0097, 0.0772, 0.4559], ["O", 0.783, 0.7281, 0.5858], ["O", 0.037, 0.8546, 0.6685], ["Nb", 0.678, 0.2231, 0.52], ["N", 0.7023, 0.1616, 0.3303], ["O", 0.1012, 0.5351, 0.5457], ["Nb", 0.3385, 0.3278, 0.6428], ["O", 0.4813, 0.6263, 0.6894], ["O", 0.0442, 0.9677, 0.3543], ["O", 0.97, 0.1746, 0.5661], ["O", 0.4657, 0.056, 0.515], ["N", 0.9173, 0.3802, 0.3722], ["Nb", 0.5809, 0.2689, 0.8649], ["O", 0.5137, 0.5493, 0.3172], ["N", 0.6975, 0.0947, 0.554], ["N", 0.6645, 0.9033, 0.6701], ["O", 0.2278, 0.6405, 0.6396], ["O", 0.3961, 0.183, 0.6318], ["O", 0.7757, 0.9767, 0.8817], ["O", 0.0044, 0.9598, 0.5476], ["Nb", 0.3964, 0.7879, 0.4202], ["O", 0.8556, 0.5561, 0.7697], ["Nb", 0.0208, 0.3038, 0.8476], ["N", 0.0519, 0.0183, 0.8737], ["N", 0.3119, 0.9913, 0.7164], ["O", 0.2466, 0.207, 0.5655], ["O", 0.8288, 0.0314, 0.3691], ["Nb", 0.2973, 0.4827, 0.4637], ["Nb", 0.2256, 0.752, 0.5757], ["N", 0.6108, 0.554, 0.7861], ["Nb", 0.3241, 0.9166, 0.7815], ["O", 0.6068, 0.2019, 0.4436], ["O", 0.3995, 0.2253, 0.8848], ["N", 0.5357, 0.4581, 0.6149], ["Nb", 0.3625, 0.1144, 0.5584], ["N", 0.7395, 0.7564, 0.3807], ["O", 0.6335, 0.4026, 0.6991], ["Nb", 0.8427, 0.8164, 0.5161], ["O", 0.9075, 0.2558, 0.9039], ["Nb", 0.4319, 0.3677, 0.3538], ["N", 0.8406, 0.5277, 0.6417], ["Nb", 0.5978, 0.7322, 0.3341], ["O", 0.1823, 0.1526, 0.6737], ["Nb", 0.4817, 0.7709, 0.6563], ["Nb", 0.9111, 0.7059, 0.6265], ["N", 0.7155, 0.8798, 0.7722], ["Nb", 0.8946, 0.9574, 0.8351], ["Nb", 0.4027, 0.0881, 0.44], ["Nb", 0.7586, 0.6057, 0.413], ["O", 0.321, 0.9137, 0.4122], ["O", 0.8191, 0.7642, 0.8463], ["O", 0.6875, 0.237, 0.6531], ["Sm", 0.7933, 0.1203, 0.6364], ["O", 0.7396, 0.8888, 0.5049], ["O", 0.4212, 0.85, 0.6019], ["O", 0.8061, 0.5458, 0.354], ["O", 0.9645, 0.6322, 0.8559], ["O", 0.6801, 0.8772, 0.2843], ["O", 0.9296, 0.3737, 0.8042], ["O", 0.388, 0.1956, 0.3914], ["O", 0.7675, 0.1391, 0.227], ["O", 0.2402, 0.4108, 0.6284], ["O", 0.6157, 0.268, 0.7964], ["O", 0.3927, 0.3777, 0.7098], ["O", 0.6994, 0.6191, 0.5003], ["O", 0.5286, 0.7053, 0.5816], ["Nb", 0.9883, 0.4727, 0.4363], ["Nb", 0.9805, 0.3564, 0.5471], ["Nb", 0.9227, 0.9442, 0.3983], ["O", 0.759, 0.6999, 0.6903], ["O", 0.1257, 0.3431, 0.7216], ["Nb", 0.0685, 0.1637, 0.7393], ["O", 0.4331, 0.839, 0.7155], ["O", 0.024, 0.5053, 0.7188], ["N", 0.9626, 0.1518, 0.7997], ["O", 0.3, 0.7826, 0.5123], ["Nb", 0.7691, 0.5903, 0.8271], ["Nb", 0.2261, 0.1504, 0.8499], ["H", 0.0137, 0.2314, 0.26], ["H", 0.976, 0.3543, 0.3501], ["H", 0.773, 0.2273, 0.2251], ["H", 0.1925, 0.1987, 0.313], ["H", 0.6952, 0.9811, 0.8744], ["H", 0.8073, 0.2255, 0.9025], ["H", 0.1441, 0.551, 0.8918], ["H", 0.2468, 0.5603, 0.8462]]}, "structure_after_r2scan": {"lattice_angstrom": [[11.424, 0.0, 0.0], [-5.712, 9.894, 0.0], [0.0, 0.0, 25.815]], "sites_fractional": [["W", 0.1309, 0.6435, 0.067], ["Se", 0.7988, 0.3122, 0.004], ["Se", 0.7985, 0.3114, 0.1311], ["W", 0.2984, 0.977, 0.0672], ["Se", 0.9641, 0.6436, 0.0022], ["Se", 0.9658, 0.6446, 0.1323], ["W", 0.132, 0.1432, 0.0675], ["Se", 0.7985, 0.81, 0.0023], ["Se", 0.7984, 0.8104, 0.1318], ["W", 0.2986, 0.4769, 0.0671], ["Se", 0.9661, 0.1431, 0.0027], ["Se", 0.9648, 0.1427, 0.132], ["W", 0.4641, 0.8091, 0.0661], ["Se", 0.1313, 0.4763, 0.0025], ["Se", 0.132, 0.4772, 0.1318], ["W", 0.465, 0.31, 0.0678], ["Se", 0.1322, 0.9772, 0.0025], ["Se", 0.132, 0.9766, 0.1321], ["W", 0.6314, 0.6437, 0.0672], ["Se", 0.2986, 0.3096, 0.0027], ["Se", 0.2983, 0.3106, 0.1322], ["W", 0.7983, 0.9765, 0.0669], ["Se", 0.4649, 0.6424, 0.0018], ["Se", 0.4647, 0.6441, 0.1316], ["W", 0.6311, 0.1428, 0.0672], ["Se", 0.2971, 0.8102, 0.002], ["Se", 0.2986, 0.8097, 0.1314], ["W", 0.7985, 0.4791, 0.0677], ["Se", 0.4653, 0.1439, 0.0029], ["Se", 0.4652, 0.143, 0.1323], ["W", 0.9654, 0.8104, 0.0672], ["Se", 0.6309, 0.4766, 0.0031], ["Se", 0.6313, 0.4777, 0.1325], ["W", 0.9657, 0.3098, 0.0673], ["Se", 0.632, 0.9774, 0.0019], ["Se", 0.6291, 0.9736, 0.1307], ["Sm", 0.7679, 0.1389, 0.4158], ["Sm", 0.7947, 0.3623, 0.7341], ["Nb", 0.2197, 0.0144, 0.6595], ["Nb", 0.5849, 0.5417, 0.7175], ["O", 0.5345, 0.9503, 0.4378], ["N", 0.3405, 0.4126, 0.4107], ["N", 0.1621, 0.5364, 0.8561], ["N", 0.8928, 0.3226, 0.4813], ["Nb", 0.5703, 0.5777, 0.5567], ["Nb", 0.0495, 0.6, 0.805], ["Nb", 0.6718, 0.3794, 0.6243], ["O", 0.924, 0.8063, 0.4494], ["O", 0.9873, 0.9604, 0.762], ["Nb", 0.8345, 0.8893, 0.7137], ["O", 0.5717, 0.3346, 0.3178], ["O", 0.4399, 0.6875, 0.4669], ["O", 0.9723, 0.3616, 0.6331], ["Sm", 0.5408, 0.883, 0.5252], ["Nb", 0.6289, 0.9684, 0.7479], ["N", 0.2621, 0.9524, 0.5902], ["N", 0.4519, 0.7449, 0.3587], ["O", 0.6986, 0.4688, 0.8814], ["O", 0.2979, 0.0327, 0.8246], ["Nb", 0.0831, 0.1522, 0.521], ["O", 0.5662, 0.2879, 0.5563], ["N", 0.2133, 0.7563, 0.7902], ["O", 0.8171, 0.3855, 0.5642], ["O", 0.2925, 0.0878, 0.4832], ["O", 0.1948, 0.3114, 0.8656], ["O", 0.7496, 0.1412, 0.7272], ["O", 0.4175, 0.4688, 0.5181], ["O", 0.6649, 0.1934, 0.8968], ["O", 0.2344, 0.1985, 0.7778], ["O", 0.5253, 0.9859, 0.8015], ["O", 0.9359, 0.0746, 0.6868], ["Nb", 0.1259, 0.4771, 0.6715], ["O", 0.9089, 0.5716, 0.4466], ["Nb", 0.7467, 0.3532, 0.3211], ["O", 0.1944, 0.5776, 0.43], ["O", 0.5904, 0.4544, 0.413], ["O", 0.968, 0.1755, 0.2907], ["O", 0.0453, 0.7208, 0.5843], ["O", 0.2798, 0.2543, 0.3184], ["O", 0.8113, 0.3833, 0.2594], ["Nb", 0.7712, 0.0627, 0.2917], ["O", 0.1362, 0.3432, 0.4978], ["O", 0.0031, 0.0802, 0.4533], ["O", 0.7873, 0.7246, 0.5824], ["O", 0.0256, 0.8708, 0.6672], ["Nb", 0.6852, 0.2336, 0.5186], ["N", 0.7037, 0.1547, 0.3307], ["O", 0.1137, 0.544, 0.5477], ["Nb", 0.3403, 0.3354, 0.6435], ["O", 0.4848, 0.6338, 0.6904], ["O", 0.0484, 0.9686, 0.3518], ["O", 0.9815, 0.1937, 0.5681], ["O", 0.4788, 0.0618, 0.5163], ["N", 0.9193, 0.3796, 0.3732], ["Nb", 0.5928, 0.2809, 0.8654], ["O", 0.5089, 0.5357, 0.3181], ["N", 0.7145, 0.1059, 0.5475], ["N", 0.6761, 0.9052, 0.6705], ["O", 0.2442, 0.6523, 0.6407], ["O", 0.3911, 0.1895, 0.628], ["O", 0.7952, 0.9887, 0.884], ["O", 0.9964, 0.9675, 0.5475], ["Nb", 0.3785, 0.7734, 0.4163], ["O", 0.8732, 0.5766, 0.7702], ["Nb", 0.032, 0.3195, 0.8496], ["N", 0.0707, 0.0282, 0.8734], ["N", 0.3032, 0.9893, 0.7125], ["O", 0.2458, 0.2057, 0.5569], ["O", 0.8251, 0.0163, 0.3655], ["Nb", 0.3067, 0.4863, 0.4645], ["Nb", 0.2328, 0.761, 0.5786], ["N", 0.6212, 0.563, 0.7863], ["Nb", 0.34, 0.9359, 0.7796], ["O", 0.6245, 0.2105, 0.4448], ["O", 0.4118, 0.2407, 0.8849], ["N", 0.5393, 0.463, 0.6146], ["Nb", 0.3674, 0.1192, 0.5546], ["N", 0.7402, 0.7489, 0.3801], ["O", 0.6332, 0.408, 0.6992], ["Nb", 0.8465, 0.8198, 0.512], ["O", 0.9155, 0.271, 0.9041], ["Nb", 0.4373, 0.3558, 0.3559], ["N", 0.8424, 0.5289, 0.6466], ["Nb", 0.5951, 0.7194, 0.3327], ["O", 0.1865, 0.1637, 0.6728], ["Nb", 0.4902, 0.7809, 0.6571], ["Nb", 0.9071, 0.7066, 0.6291], ["N", 0.7346, 0.8924, 0.7718], ["Nb", 0.911, 0.9697, 0.8371], ["Nb", 0.4158, 0.0671, 0.4381], ["Nb", 0.7589, 0.5984, 0.4117], ["O", 0.3016, 0.8935, 0.4081], ["O", 0.8316, 0.7749, 0.8447], ["O", 0.6772, 0.2338, 0.6509], ["Sm", 0.7993, 0.1257, 0.635], ["O", 0.7426, 0.89, 0.496], ["O", 0.4319, 0.8621, 0.6024], ["O", 0.807, 0.5401, 0.3534], ["O", 0.971, 0.6373, 0.8586], ["O", 0.6724, 0.8628, 0.2838], ["O", 0.9467, 0.3895, 0.8038], ["O", 0.4083, 0.1827, 0.3915], ["O", 0.7562, 0.1229, 0.2261], ["O", 0.2418, 0.4169, 0.6259], ["O", 0.6329, 0.2878, 0.7969], ["O", 0.3967, 0.3875, 0.7092], ["O", 0.7033, 0.6227, 0.498], ["O", 0.5358, 0.7108, 0.5815], ["Nb", 0.997, 0.4799, 0.4353], ["Nb", 0.9849, 0.3694, 0.5493], ["Nb", 0.9254, 0.9407, 0.3957], ["O", 0.7631, 0.7047, 0.6892], ["O", 0.1335, 0.3539, 0.7219], ["Nb", 0.078, 0.1742, 0.7423], ["O", 0.4465, 0.8534, 0.7161], ["O", 0.0497, 0.5325, 0.7211], ["N", 0.9724, 0.1643, 0.8014], ["O", 0.2983, 0.7868, 0.5139], ["Nb", 0.7807, 0.6001, 0.8282], ["Nb", 0.2408, 0.1705, 0.8504], ["H", 0.006, 0.2228, 0.2586], ["H", 0.9768, 0.3561, 0.3495], ["H", 0.765, 0.211, 0.2195], ["H", 0.1893, 0.1768, 0.3185], ["H", 0.72, 0.0051, 0.8846], ["H", 0.8128, 0.2383, 0.9026], ["H", 0.1609, 0.5662, 0.8933], ["H", 0.2607, 0.5715, 0.8473]]}, "definitions": "The barrier for holes is the channel's valence edge less the insulator's, and that for electrons is the insulator's conduction edge less the channel's. By our own rule, the glass's valence edge passes over one filled level for every 20 anions, which in oxides usually puts it 0.2 to 0.7 eV under the highest, and with nitrogen can put it further. Its conduction edge passes over up to as many empty levels that are spread over fewer than ten atoms.", "run_times": ["r²SCAN and HSE06 on the channel in our DFT code, 2 runs (3 to 12 atoms): 24 to 45 s each on 16 vCPUs (AMD EPYC, Intel Xeon).", "melt, quench and vibrations of the glass with PET-MAD, 6 runs (102 atoms): 1,970 to 2,601 s each on 4 vCPUs (AMD EPYC).", "r²SCAN relaxation of the glass in our DFT code, 5 runs (102 atoms): 301 to 576 s each on 16 vCPUs (AMD EPYC).", "levels of the glass in our DFT code, once with HSE06 and twice with dielectric-dependent PBE0, 5 runs (102 atoms): 281 to 441 s each on 16 vCPUs (AMD EPYC, Intel Xeon).", "r²SCAN relaxation of the glass in our DFT code, with no result: 318 s on 16 vCPUs (AMD EPYC).", "melt and quench of the film with PET-MAD, 16 runs (132 atoms): 1,771 to 2,637 s each on 4 vCPUs (AMD EPYC).", "relaxation of the sheet on the film with PET-MAD and D3, 16 runs (168 atoms): 226 to 807 s each on 4 vCPUs (AMD EPYC, Intel Xeon).", "r²SCAN+rVV10 relaxation of the stack in our DFT code, 16 runs (168 atoms): 99 to 246 s each on 16 vCPUs (AMD EPYC, Intel Xeon)."]}